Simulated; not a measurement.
{"formula": "Li2BaTcCl8", "space_group": "P-1", "property": "refractive index and optical absorption", "method": {"name": "r²SCAN+rVV10 by independent particles, moved to HSE06's gap, without excitons, local fields, phonons or spin–orbit coupling", "program": "dft", "known_error": "We have no test on magnets, and in our tests on 54 other crystals with direct gaps over 1.2 eV, it missed the refractive index measured below the gap by 3% on average."}, "notes": ["In a magnet one shift for all transitions is crude, and those within an ion's own shell, which colour many such crystals, are missing.", "The onsets share the error of HSE06's gap. In our one test on a magnet of a 4d or 5d metal HSE06's gap was about 2 eV wider than the measured one, and in 44 magnetic insulators of 3d metals it missed by 0.7 eV on average.", "The remaining notes are on the crystal's structure and ground state.", "Without a U, the gap in r²SCAN+rVV10 of a compound with moments on an open d shell can be several times too narrow.", "r²SCAN+rVV10 can choose the wrong magnetic order, or give one to a crystal that really has none."], "values": {"refractive_index_at_long_wavelengths": 1.88, "electronic_permittivity": 3.52, "refractive_index_at_589_nm": 1.95, "refractive_index_at_589_nm_by_polarisation": {"at 57° from c": 1.89, "at 36° from b": 1.96, "at 22° from a": 1.99}, "birefringence_at_long_wavelengths": 0.07, "birefringence_at_589_nm": 0.094, "abbe_number": 15, "onset_of_direct_absorption_at_1_per_μm_eV": 3.03, "onset_above_band_gap_eV": 0.04, "onset_of_direct_absorption_at_10_per_μm_eV": 3.88, "direct_absorption_at_589_nm_per_μm": 0, "efficiency_of_an_ideal_solar_cell_0.5_μm_thick_by_direct_absorption_percent": 4.0}, "structure": {"cell": {"a": 5.962, "b": 6.527, "c": 8.636, "alpha": 116.74, "beta": 92.83, "gamma": 95.13}, "sites": [["Li", "2i", 0.4822, 0.6735, 0.1942], ["Ba", "1a", 0, 0, 0], ["Tc", "1b", 0, 0, 0.5], ["Cl", "2i", 0.073, 0.7105, 0.2191], ["Cl", "2i", 0.1702, 0.8013, 0.6336], ["Cl", "2i", 0.3414, 0.2225, 0.5232], ["Cl", "2i", 0.4766, 0.2746, 0.0538]], "relaxed_in": "r²SCAN+rVV10", "starting_structure": "a calculated one from the Alexandria database"}, "ground_state": {"method": "r²SCAN+rVV10", "program": "dft", "energy_above_hull_meV_per_atom": 72, "magnetic_order": "antiferromagnetic"}, "notes_on_the_results": {"notes": ["Every transition is moved up by 1.11 eV, which makes the least direct gap 3.02 eV, as in HSE06. The band gap in HSE06 is 2.99 eV, and without phonons nothing is absorbed between the two.", "The transition across r²SCAN+rVV10's least direct gap is weak: its Kane energy 2|p|²/m is 0.05 eV, as a mean over polarisations. No transition at that point up to 3.0 eV higher has a mean Kane energy of 1 eV.", "Some polarisation reaches 1 per μm at 3.02 eV, and at 3.35 eV all of them do, a spread of 0.33 eV. The first polarisation lies at 7° from b and the last at 38° from c, 83° apart. In between, the strongest absorption falls back to 1.8 per μm, at 3.20 eV.", "Up to 10 eV, the mean ε₂, smoothed by 0.1 eV, has peaks of 2.2 at 5.1 eV, 2.1 at 5.6 eV, 2.3 at 7.3 eV and 2.6 at 8.1 eV.", "Sunlight (AM1.5G) offers 1.9 mA/cm² above the band gap of 2.99 eV, of which a film 500 nm thick on a mirror, with no reflection at its front, absorbs 1.6. With only the radiative loss of a perfect absorber with that gap, a film's efficiency would be 4.0%."]}, "run_times": {"this_property": ["HSE06 single point with band energies (24 atoms, 18 k-points, bands at 6 k-points, spin-polarised): 42 s on 32 vCPUs (Intel Xeon).", "r²SCAN+rVV10 single point with independent-particle optics (24 atoms, 75 k-points, 216 bands, k·p interpolation between the k-points, spin-polarised): 3.1 min on 16 vCPUs (Intel Xeon).", "r²SCAN+rVV10 single point with independent-particle optics (24 atoms, 75 k-points, 1 k-point for the optics, 62 empty bands, spin-polarised): 56 s on 16 vCPUs (Intel Xeon).", "Together these used 87 vCPU-minutes."]}}